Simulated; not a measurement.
{"formula": "BaCa2Sb2", "space_group": "P-3m1", "property": "lattice thermal conductivity", "of": {"temperature_K": 600}, "method": {"name": "the phonons' Boltzmann equation with three-phonon, four-phonon and isotope scattering, and wave-like tunnelling between branches, on forces from r²SCAN+rVV10", "program": "The DFT code, phono3py 4.13 and FourPhonon 1.3, with our own scripts for the force constants", "known_error": "In our test of r²SCAN near 300 K on 44 crystals that are bonded in three dimensions, it lay typically 13% above single crystals' measured values and 50% above polycrystals', and one in ten was off by a factor of 2."}, "notes": ["The crystal is taken as perfectly ordered, and any mixing of its elements on one kind of site, as in a solid solution, would usually lower the conductivity, and greatly if their masses differ widely.", "The conductivity is a mean over directions, for the perfect lattice as it is at 0 K, whether or not that survives to this temperature.", "The force constants were fitted to the forces in 114 randomly displaced supercells, with Born charges found by perturbation theory with r²SCAN.", "The strongest bonds set the cubic forces' share, which says little of a loosely held atom.", "The carriers' medians are weighted by the heat that each mode carries, and that of the free path needn't be the product of the other two. These medians follow whichever modes still carry the heat, so more scattering can raise them.", "Branches are counted from the lowest at each wavevector.", "The phonons' mesh has 2,601 wavevectors, and a listed mode's share of the heat is that of all its equivalent wavevectors together. The modes nearest Γ also stand for the longer waves that the mesh misses, so their shares, and those of the lowest frequencies, depend on the mesh. The four-phonon rates are sampled at random, so the lifetime and share of a mode that is scattered mostly that way can be far off.", "Tunnelling between branches is in the conductivity, and is left out of the shares of the heat and of the medians.", "The grains' walls are taken to scatter every phonon. The values by axis within one grain have the bulk crystal's tunnelling.", "Wavevectors q are in the reciprocal axes of the conventional cell.", "The values leave out spin–orbit coupling.", "The remaining notes are on the crystal's structure and ground state.", "The gap in r²SCAN+rVV10 is typically 20 to 30% too narrow, by our tests."], "structure": {"cell": {"a": 5.167, "c": 8.324}, "sites": [["Ba", "1a", 0, 0, 0], ["Ca", "2d", "1/3", "2/3", 0.3628], ["Sb", "2d", "1/3", "2/3", 0.7496]], "relaxed_in": "r²SCAN+rVV10", "starting_structure": "a calculated one, made by putting other elements into a structure from the Materials Project or the Crystallography Open Database and relaxing it with the learned potential PET-OMat"}, "values": {"conductivity_W_per_m_K": 1.6, "conductivity_by_axis_W_per_m_K": {"a": 1.5, "b": 1.5, "c": 1.7}, "isotopically_pure_conductivity_W_per_m_K": 1.6, "conductivity_in_100_nm_grains_W_per_m_K": 1.2, "conductivity_by_axis_within_one_100_nm_grain_W_per_m_K": {"a": 1.2, "b": 1.2, "c": 1.3}, "frequency_below_which_heat_is_carried_in_100_nm_grains_cm-1": {"50%": 49, "90%": 78}, "percent_of_heat_by_the_lowest_three_branches_in_100_nm_grains": 78, "lattice_thermal_diffusivity_mm2_per_s": 1.5, "isochoric_heat_capacity_MJ_per_m3_K": 1.07, "heat_carriers": {"median_free_path_nm": 17, "median_speed_km_per_s": 1.9, "median_lifetime_ps": 8.1, "percent_of_heat_capacity_that_carries_half_the_heat": 2.3}, "frequency_below_which_heat_is_carried_cm-1": {"50%": 45, "90%": 73}, "percent_of_heat_by_frequency_cm-1": {"0 to 10": 2, "10 to 20": 14, "20 to 30": 12, "30 to 40": 15, "40 to 50": 16, "50 to 60": 19, "60 to 70": 10, "70 to 80": 5, "80 to 90": 2, "over 90": 5}, "percent_of_heat_by_branch": {"1": 27, "2": 29, "3": 26, "4": 4, "5": 6, "6": 1, "7 to 15": 6}, "modes_that_carry_the_most_heat": [{"branch": 2, "at": "q = (1/17, 0, 1/9)", "equivalent_wavevectors": 6, "frequency_cm-1": 14, "speed_km_per_s": 2.3, "lifetime_ps": 100, "percent_of_heat": 2.7}, {"branch": 3, "at": "q = (1/17, 0, 0)", "equivalent_wavevectors": 6, "frequency_cm-1": 17, "speed_km_per_s": 3.8, "lifetime_ps": 24, "percent_of_heat": 2.0}, {"branch": 1, "at": "q = (1/17, 0, 1/9)", "equivalent_wavevectors": 6, "frequency_cm-1": 12, "speed_km_per_s": 1.8, "lifetime_ps": 100, "percent_of_heat": 1.8}, {"branch": 1, "at": "q = (1/17, 0, 0)", "equivalent_wavevectors": 6, "frequency_cm-1": 9, "speed_km_per_s": 2.0, "lifetime_ps": 70, "percent_of_heat": 1.6}, {"branch": 3, "at": "q = (0, 1/17, 1/9)", "equivalent_wavevectors": 6, "frequency_cm-1": 24, "speed_km_per_s": 3.8, "lifetime_ps": 20, "percent_of_heat": 1.5}, {"branch": 2, "at": "q = (1/17, 0, 0)", "equivalent_wavevectors": 6, "frequency_cm-1": 11, "speed_km_per_s": 2.5, "lifetime_ps": 40, "percent_of_heat": 1.5}, {"branch": 3, "at": "q = (0, 0, 1/9)", "equivalent_wavevectors": 2, "frequency_cm-1": 15, "speed_km_per_s": 3.3, "lifetime_ps": 56, "percent_of_heat": 1.4}, {"branch": 1, "at": "q = (0, 1/17, 1/9)", "equivalent_wavevectors": 6, "frequency_cm-1": 12, "speed_km_per_s": 1.9, "lifetime_ps": 60, "percent_of_heat": 1.2}], "heat_capacity_weighted_anharmonic_linewidth_percent_of_frequency": 2.8, "cubic_forces_at_classical_thermal_displacements_percent_of_harmonic": 28, "four_phonon_percent_of_heat_carrying_phonons_scattering": 16, "tunnelling_percent_of_conductivity": 4}, "ground_state": {"method": "r²SCAN+rVV10", "program": "dft", "energy_above_hull_meV_per_atom": 0, "magnetic_order": "none"}, "notes_on_the_results": {"notes": ["The conductivity would be 24% higher without four-phonon scattering, and 1% lower in the relaxation-time approximation.", "Our own correction for the longest sound waves, which phono3py's mesh samples poorly, gives 6% of the conductivity.", "Tunnelling isn't calculated again for the mean values without four-phonon scattering, with one isotope of each element and in grains, but is held at 0.07 W/(m K).", "By the fitted force constants, the lowest optical mode at Γ is 74 cm⁻¹, moving the atoms mostly perpendicular to c, with 86% of its kinetic energy on Sb and 14% on Ca; and the lowest mode of the waves that double the cell, at A, is 44 cm⁻¹, moving the atoms mostly perpendicular to c, with 56% of its kinetic energy on Ba and 37% on Sb.", "A separate calculation of its harmonic spectrum, by frozen waves, found no imaginary mode at its own wavevectors."]}, "run_times": {"this_property": ["Drawing of randomly displaced supercells: 1 s on 4 vCPUs (Intel Xeon).", "r²SCAN+rVV10 single point, 80 runs: from 8 s (30 atoms, 2×2×2 k-mesh) to 18 s (30 atoms, 12 k-points) on 16 vCPUs (AMD EPYC), summing to 17 min.", "r²SCAN+rVV10 single point, 38 runs (20 atoms): from 17 s to 24 s (both of those: 2×2×2 k-mesh) on 4 vCPUs (AMD EPYC), summing to 13 min.", "r²SCAN DFPT permittivity and Born charges with their ground state (5 atoms, 108 k-points, further k-points of its own for the field's response): 22 s on 4 vCPUs (AMD EPYC).", "phono3py and FourPhonon, phonon Boltzmann transport with three-phonon scattering and randomly sampled four-phonon processes, after a fit of force constants to given forces (5 atoms, 2,601 three-phonon q-points): 3.0 min on 16 vCPUs (Intel Xeon).", "Together these used 6.1 vCPU-hours."]}}